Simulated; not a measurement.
{"title": "The residual resistivity of TiSi2 (C49) with Ti on sites of Si, 12.1 for each 100 of all its sites, which is 18% of its Si sites", "composition, at.%": {"Ti": 45.5, "Si": 54.5}, "the perfect crystal": "TiSi2 (C49), Cmcm (63)", "series": ["The residual resistivity of TiSi2 (C49) with Ti on sites of Si", "The residual resistivity of TiSi2 (C49) with defects, about 12 for each 100 of all the crystal's sites", "The residual resistivity of silicides with the other element on sites of Si, about 12 for each 100 of all the crystal's sites"], "method": "The Kubo–Greenwood formula, summed by our own script on the levels and velocities of plane-wave PAW DFT in VASP 6.6.1, in r²SCAN, PBEsol and LDA, all on structures that PBEsol relaxed at 400 eV on 2×2×2 k-points. Each method has one self-consistent run on each cell, on 8 other inequivalent k-points, at 400 eV, with a Gaussian smearing of 0.1 eV and the PBE PAW datasets Si and Ti_pv. The runs have no spin, and no moments were tried. A periodic cell conducts perfectly by itself, so each one's conductivity, as a mean over directions, was summed with an added scattering rate η of 0.1 to 0.5 eV (a Lorentzian's half width), and fitted to 1/(ρ + aη) + cη. The result is the cells' mean ρ, and the extrapolation is our own. The atoms are at rest, so it leaves out phonons, as well as grain boundaries, surfaces, spin–orbit coupling and localisation beyond the cell.", "structures found by": "Three supercells of different shapes each had 66 Ti and 132 Si sites. In each, 24 random Si atoms were replaced by Ti. Each cell was shaken and relaxed on the learned potential PET-MAD, and PBEsol then relaxed its atoms and its cell. The disorder is frozen in, and wasn't annealed. We didn't calculate whether the crystal would hold so much, or would hold it in this form, so a real film may instead have other defects, clusters or a second phase.", "our tests": "We compared about 680 of our results with about 3 defects for each 100 sites, in PBEsol, with the dilute limit by another method and program, which they needn't match exactly. In hosts with ample carriers, about 530 defects with no spin gave a median of 0.99 times that limit, with four fifths between 0.78 and 1.22 times, and all between 0.3 and 2.5. Another 70 weak scatterers, whose limit is under 5 µΩ·cm, gave 0.8 to 2.3 times, and 34 that were run with spin 0.2 to 1.9. In semimetals and other hosts with few carriers, 46 gave 0.1 to 3.3 times. That leaves out the cases that we call unresolved and ten whose guests lay in another place, and no larger amount was compared. The functionals share these errors, so their spread is no bound on them.", "lab check": "This method narrowly passed its lab check on crystals. r²SCAN (or PBEsol, for three with moments) was off by a factor of 1.32 on average, where our limit for passing is 1.35, against the measured residual resistivities of 21 crystals with 2 to 26% of vacancies or solutes. It gave 0.6 to 1.3 times the measured value, but 3.5 times for one nitride whose perfect crystal is unstable. It put in the right order all ten pairs that differ only in amount, and whose measured values differ by over 20%. None had interstitials or exchanged atoms, and none was of NiAl, TiN, Ru, Mo, Rh or Ir.", "doubts": ["Some of these results are doubtful; see the notes after them."], "results": {"r²SCAN": {"the residual resistivity, in µΩ·cm": 197, "the same from each cell alone, µΩ·cm": [195, 196, 201], "the same from η of 0.2 to 0.6 eV, µΩ·cm": 198, "the same for the perfect crystal, which should give zero, µΩ·cm": 7.4, "states at the Fermi level, per eV and atom": 0.5, "the perfect crystal's states there": 0.24}, "PBEsol": {"the residual resistivity, in µΩ·cm": 192, "the same from each cell alone, µΩ·cm": [191, 192, 194], "the same from η of 0.2 to 0.6 eV, µΩ·cm": 192, "the same for the perfect crystal, which should give zero, µΩ·cm": 8.8, "states at the Fermi level, per eV and atom": 0.56, "the perfect crystal's states there": 0.26}, "LDA": {"the residual resistivity, in µΩ·cm": 192, "the same from each cell alone, µΩ·cm": [191, 191, 193], "the same from η of 0.2 to 0.6 eV, µΩ·cm": 191, "the same for the perfect crystal, which should give zero, µΩ·cm": 9.2, "states at the Fermi level, per eV and atom": 0.57, "the perfect crystal's states there": 0.26}}, "the methods' range, as % of their mean": 3, "the resistivity over the number of defects for each 100 of all the sites, µΩ·cm": {"r²SCAN": 16, "PBEsol": 16, "LDA": 16}, "each element's rough share of the states at the Fermi level within the atoms' spheres, in r²SCAN, %": {"Ti": 92, "Si": 8}, "the relaxed cells, in PBEsol": {"density, g/cm³": 4.28, "the perfect crystal's density, g/cm³": 4.13, "swelling over the perfect crystal with as many sites, % by volume (unsure by 0.5 points or more)": 3.3, "the largest principal strain of any cell against the perfect crystal, at equal volumes, % (unsure by up to 2 points)": 4.4, "rms move of the atoms from their sites, Å": 0.25, "shortest and typical distance from an atom of the first element to the nearest of the second, Å": {"Ti–Ti": [2.54, 2.7], "Ti–Si": [2.4, 2.55], "Si–Si": [2.33, 2.48]}}, "the first cell": {"vectors, Å": [[1.843, -6.461, -10.89], [14.75, 0.021, 3.617], [-0.025, -12.912, 7.249]], "atoms, Å": [["Si", 3.61, -7.07, -8.21], ["Si", 3.66, -16.25, -0.83], ["Si", 1.79, -3.21, 0.92], ["Si", 3.75, -7.16, -4.51], ["Si", 3.71, -5.63, -6.35], ["Si", 3.64, -3.15, -4.55], ["Si", 3.73, -9.72, -6.36], ["Si", 3.71, -7.15, -1.01], ["Si", 3.67, -5.43, -2.73], ["Si", 3.75, -9.68, -2.78], ["Si", 3.59, -7.32, 2.65], ["Si", 3.62, -5.52, 0.85], ["Si", 5.48, -9.69, -8.14], ["Si", 3.7, -9.64, 0.75], ["Si", 5.65, -13.86, -4.57], ["Si", 5.49, -12.18, -6.39], ["Si", 5.52, -9.68, -4.57], ["Si", 5.48, -13.76, -0.92], ["Si", 5.52, -12.21, -2.76], ["Si", 5.52, -9.64, -1.0], ["Si", 5.6, -16.23, -2.6], ["Si", 5.51, -12.26, 0.86], ["Si", 5.49, -9.57, 2.46], ["Si", 5.5, -16.12, 0.87], ["Si", 5.46, -13.91, 6.42], ["Si", 5.37, -12.29, 4.49], ["Si", 5.47, -9.59, 6.54], ["Si", 5.45, -3.1, -2.69], ["Si", 7.34, -7.32, -8.09], ["Si", 7.39, -18.64, -2.68], ["Si", 7.38, -16.17, -0.82], ["Si", 5.45, -3.13, 1.04], ["Si", 7.39, -7.37, -4.51], ["Si", 7.39, -5.73, -6.27], ["Si", 7.29, -16.07, 2.73], ["Si", 7.36, -9.69, -6.32], ["Si", 7.28, -7.2, -0.96], ["Si", 7.28, -5.52, -2.69], ["Si", 7.31, -9.69, -2.78], ["Si", 7.32, -7.27, 2.58], ["Si", 7.28, -5.51, 0.83], ["Si", 7.33, -3.25, 2.77], ["Si", 7.26, -9.63, 0.8], ["Si", 7.32, -5.75, 4.6], ["Si", 7.26, -9.58, 4.41], ["Si", 9.09, -13.64, -0.85], ["Si", 9.09, -12.19, -2.83], ["Si", 9.09, -9.69, -0.97], ["Si", 9.17, -16.11, -2.61], ["Si", 9.14, -13.77, 2.74], ["Si", 9.04, -12.01, 1.0], ["Si", 9.18, -16.2, 1.07], ["Si", 8.99, -13.72, 6.38], ["Si", 9.07, -11.92, 4.38], ["Si", 9.19, -9.54, 6.3], ["Si", 8.97, -3.15, -2.7], ["Si", 11.16, -7.22, -8.1], ["Si", 9.14, -12.12, 8.19], ["Si", 10.94, -16.17, -0.84], ["Si", 9.16, -3.15, 0.86], ["Si", 10.97, -7.27, -4.57], ["Si", 11.07, -9.82, -6.38], ["Si", 11.05, -7.31, -0.88], ["Si", 11.05, -5.74, -2.78], ["Si", 10.84, -3.26, -1.0], ["Si", 11.09, -9.83, -2.6], ["Si", 10.97, -7.15, 2.67], ["Si", 11.04, -5.5, 0.9], ["Si", 10.88, -9.54, 0.85], ["Si", 12.91, -9.83, -4.45], ["Si", 10.94, -9.58, 4.39], ["Si", 11.04, -9.66, 8.09], ["Si", 12.94, -12.37, 0.61], ["Si", 12.96, -9.68, 2.37], ["Si", 12.79, -16.13, 1.17], ["Si", 12.9, -13.17, 6.1], ["Si", 12.79, -0.74, 2.55], ["Si", 14.8, -16.19, -0.82], ["Si", 12.95, -3.1, 0.73], ["Si", 14.7, -5.97, -6.24], ["Si", 14.6, -16.08, 2.93], ["Si", 12.92, -3.25, 4.43], ["Si", 14.75, -7.5, -0.9], ["Si", 14.77, -5.92, -2.68], ["Si", 14.99, -3.26, -0.91], ["Si", 14.75, -9.76, -2.56], ["Si", 14.84, -7.18, 2.57], ["Si", 14.82, -5.64, 0.72], ["Si", 14.74, -3.11, 2.62], ["Si", 15.01, -9.61, 0.82], ["Si", 14.77, -5.79, 4.53], ["Si", 1.95, -9.69, -8.16], ["Si", 14.84, -9.59, 4.34], ["Si", 2.0, -13.82, -4.49], ["Si", 1.99, -12.39, -6.41], ["Si", 2.01, -9.72, -4.58], ["Si", 14.78, -9.72, 8.08], ["Si", 1.9, -13.74, -0.99], ["Si", 2.01, -12.15, -2.75], ["Si", 1.93, -9.67, -1.01], ["Si", 1.75, -16.26, -2.63], ["Si", 1.92, -13.48, 2.74], ["Si", 1.93, -12.07, 0.72], ["Si", 2.05, -9.64, 2.67], ["Si", 1.86, -16.16, 0.88], ["Si", 1.85, -13.5, 6.37], ["Si", 3.82, -16.23, -4.54], ["Si", 1.86, -3.14, -2.72], ["Ti", 1.84, -5.2, 2.71], ["Ti", 3.74, -14.36, -2.72], ["Ti", 3.65, -18.02, -2.71], ["Ti", 3.77, -11.68, -4.56], ["Ti", 3.59, -14.21, 0.74], ["Ti", 3.76, -11.62, -1.0], ["Ti", 3.55, -14.11, 4.57], ["Ti", 3.66, -3.14, -0.82], ["Ti", 3.74, -11.64, 2.46], ["Ti", 3.61, -1.18, 1.06], ["Ti", 3.89, -11.69, 6.49], ["Ti", 5.48, -7.74, -6.34], ["Ti", 4.08, -9.9, 4.49], ["Ti", 5.62, -18.12, -0.77], ["Ti", 5.5, -7.7, -2.77], ["Ti", 5.52, -5.1, -4.55], ["Ti", 5.45, -7.64, 0.79], ["Ti", 5.44, -14.17, 2.65], ["Ti", 5.47, -5.15, -0.94], ["Ti", 5.48, -7.64, 4.32], ["Ti", 5.46, -5.16, 2.72], ["Ti", 7.29, -14.2, -2.54], ["Ti", 7.25, -11.68, -4.56], ["Ti", 7.41, -14.17, 0.86], ["Ti", 7.27, -11.62, -0.95], ["Ti", 7.32, -14.06, 4.55], ["Ti", 7.21, -3.17, -0.8], ["Ti", 7.11, -11.64, 2.72], ["Ti", 7.35, -1.22, 1.06], ["Ti", 7.3, -11.49, 6.36], ["Ti", 9.22, -7.73, -6.38], ["Ti", 9.17, -14.26, -4.52], ["Ti", 9.27, -9.74, -4.5], ["Ti", 9.11, -18.13, -0.93], ["Ti", 9.18, -7.7, -2.67], ["Ti", 9.01, -5.21, -4.42], ["Ti", 9.1, -7.62, 0.79], ["Ti", 9.1, -9.75, 2.58], ["Ti", 9.2, -5.2, -0.96], ["Ti", 9.14, -7.66, 4.33], ["Ti", 9.04, -5.19, 2.61], ["Ti", 10.9, -14.16, -2.53], ["Ti", 10.98, -11.78, -4.48], ["Ti", 10.84, -14.17, 0.95], ["Ti", 11.04, -5.22, -6.23], ["Ti", 11.12, -16.28, 3.27], ["Ti", 10.78, -11.69, -0.83], ["Ti", 10.78, -13.95, 4.62], ["Ti", 11.11, -11.63, 2.5], ["Ti", 11.09, -14.07, 7.87], ["Ti", 11.06, -3.15, 2.54], ["Ti", 10.72, -11.58, 6.28], ["Ti", 12.88, -7.81, -6.31], ["Ti", 11.08, -7.59, 6.4], ["Ti", 11.13, -5.21, 4.52], ["Ti", 12.89, -18.01, -0.87], ["Ti", 12.81, -7.83, -2.62], ["Ti", 12.89, -14.45, -0.84], ["Ti", 12.95, -11.8, -2.57], ["Ti", 12.91, -9.96, -0.49], ["Ti", 13.06, -5.35, -4.41], ["Ti", 12.91, -7.59, 0.89], ["Ti", 12.9, -13.98, 2.77], ["Ti", 12.91, -5.19, -0.98], ["Ti", 12.92, -7.71, 4.19], ["Ti", 12.9, -11.33, 4.35], ["Ti", 12.88, -9.58, 6.2], ["Ti", 12.93, -15.53, 5.25], ["Ti", 13.11, -5.14, 2.5], ["Ti", 14.89, -14.25, -2.58], ["Ti", 12.93, -11.54, 8.07], ["Ti", 14.98, -11.67, -4.48], ["Ti", 14.96, -14.2, 0.9], ["Ti", 14.81, -7.91, -4.46], ["Ti", 15.08, -11.7, -0.89], ["Ti", 15.03, -14.05, 4.55], ["Ti", 14.86, -11.6, 2.48], ["Ti", 14.73, -14.06, 8.0], ["Ti", 14.97, -11.5, 6.11], ["Ti", 1.88, -7.73, -10.07], ["Ti", 14.82, -7.77, 6.25], ["Ti", 14.55, -11.71, 10.1], ["Ti", 2.01, -7.75, -6.23], ["Ti", 1.69, -5.25, -8.04], ["Ti", 1.97, -7.72, -2.8], ["Ti", 1.94, -5.16, -4.57], ["Ti", 1.96, -7.7, 0.67], ["Ti", 1.75, -5.13, -0.97], ["Ti", 1.97, -7.88, 4.65], ["Ti", 1.88, -11.58, 4.59]]}, "notes_on_the_results": {"doubts": ["A cell changed its shape by 4%, which a film's surroundings might not allow."]}, "run_times": ["relaxations with the learned potential PET-MAD, and not DFT, 4 runs (198 atoms): 38 to 111 s each on 4 vCPUs (AMD EPYC, Intel Xeon).", "PBEsol relaxation, in VASP, 4 runs (198 atoms): 1,616 to 4,488 s each on 32 vCPUs (AMD EPYC, Intel Xeon).", "r²SCAN single point with optical matrix elements, in VASP, 6 runs (198 atoms): 1,621 to 4,493 s each on 32 vCPUs (AMD EPYC, Intel Xeon).", "PBEsol single point with optical matrix elements, in VASP, 6 runs (198 atoms): 1,127 to 2,445 s each on 32 vCPUs (AMD EPYC, Intel Xeon).", "LDA single point with optical matrix elements, in VASP, 6 runs (198 atoms): 1,025 to 2,519 s each on 32 vCPUs (AMD EPYC, Intel Xeon)."]}